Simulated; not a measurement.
{"formula": "C12H12Br2CuN2O3", "space_group": "P-1", "property": "orbital make-up of the electronic states", "method": {"name": "r²SCAN+rVV10, with Löwdin's projections of the states", "program": "our DFT code", "known_error": "In our tests on 61 crystals, our DFT code and VASP agreed within 0.05 eV on a centre and 1 point on a share nine times in ten, but another choice of orbitals often changes a share by 10 to 60% of itself, and typically moves a centre by 0.1 eV, or by 0.3 for an early metal's d and 0.7 for a metal's p."}, "notes": ["Our DFT code projects the states on free atoms' orbitals, made orthogonal by Löwdin's method, and our own script averages over energy, so counts and shares are approximate.", "A shell's centre is the mean energy of the middle 80% of its filled states, over all its element's atoms, and its marks are the means around their 10% and 90% points. Its count includes its share of the bonds, so a formally empty shell has one too.", "What a shell has below the lowest energy that is counted, as in the 2s bands of N, O and F, is left out, so its count can be short.", "Energies are from the valence-band top, and states are counted down to −12 eV. A shell may have gaps between its marks, so its centre is a mean and needn't be a level. Weight in a distant band can pull a mark far out, and the centre too.", "The shares of the highest filled and the lowest empty state are means over any states that are degenerate with them. Those within 0.3 eV can differ, since a flatter band nearby can outweigh that state.", "The rest of the states lies in shells that aren't named, such as most elements' outer s, or in no orbital, as between the atoms. Most metals' empty p shells aren't projected on, so their neighbours' counts and shares take in part of that weight.", "These states are calculated without spin–orbit coupling, which would split Br 4p.", "The remaining notes are on the crystal's structure and ground state.", "Without a U, the gap in r²SCAN+rVV10 of a compound with moments on an open d shell can be several times too narrow.", "r²SCAN+rVV10 can choose the wrong magnetic order, or give one to a crystal that really has none."], "values": {"filled_shells": {"N 2p": {"electrons_per_atom": 3.4, "centre_eV": -5.54, "lower_mark_eV": -9.8, "upper_mark_eV": -2.6}, "H 1s": {"electrons_per_atom": 0.6, "centre_eV": -6.38, "lower_mark_eV": -9.8, "upper_mark_eV": -2.6}, "Cu 3d": {"electrons_per_atom": 9.2, "centre_eV": -2.46, "lower_mark_eV": -4.7, "upper_mark_eV": -0.9}, "C 2p": {"electrons_per_atom": 2.5, "centre_eV": -5.79, "lower_mark_eV": -9.3, "upper_mark_eV": -2.2}, "O 2p": {"electrons_per_atom": 4.9, "centre_eV": -3.4, "lower_mark_eV": -7.4, "upper_mark_eV": -0.7}, "Br 4p": {"electrons_per_atom": 4.9, "centre_eV": -3.31, "lower_mark_eV": -6.4, "upper_mark_eV": -1.7}}, "shares_within_0.3_eV_of_the_valence_band_top_percent": {"O 2p": 36, "Cu 3d": 32, "N 2p": 14, "C 2p": 5, "H 1s": 4, "Br 4p": 1, "the rest": 8}, "shares_within_0.3_eV_of_the_conduction_band_bottom_percent": {"Cu 3d": 53, "O 2p": 18, "N 2p": 11, "C 2p": 5, "H 1s": 2, "Br 4p": 1, "the rest": 9}, "shares_of_the_highest_filled_state_percent": {"O 2p": 36, "Cu 3d": 32, "N 2p": 15, "C 2p": 4, "H 1s": 4, "Br 4p": 1, "the rest": 8}, "shares_of_the_lowest_empty_state_percent": {"Cu 3d": 53, "O 2p": 18, "N 2p": 11, "C 2p": 6, "H 1s": 2, "Br 4p": 1, "the rest": 9}}, "structure": {"cell": {"a": 7.018, "b": 7.454, "c": 13.125, "alpha": 99.62, "beta": 103.35, "gamma": 99.46}, "sites": [["N", "2i", 0.1295, 0.043, 0.352], ["N", "2i", 0.1783, 0.962, 0.9391], ["H", "2i", 0.0441, 0.7662, 0.3586], ["H", "2i", 0.0659, 0.6893, 0.9409], ["H", "2i", 0.1193, 0.5697, 0.7529], ["H", "2i", 0.2091, 0.4889, 0.3833], ["H", "2i", 0.2116, 0.3915, 0.7639], ["H", "2i", 0.2119, 0.3769, 0.9554], ["H", "2i", 0.3759, 0.3889, 0.3205], ["H", "2i", 0.4023, 0.3963, 0.5527], ["H", "2i", 0.4003, 0.1414, 0.6524], ["H", "2i", 0.4483, 0.351, 0.939], ["H", "2i", 0.4615, 0.0348, 0.2352], ["H", "2i", 0.4934, 0.2941, 0.1407], ["Cu", "2i", 0.0432, 0.9567, 0.7899], ["C", "2i", 0.1306, 0.902, 0.4038], ["C", "2i", 0.1612, 0.8196, 0.9887], ["C", "2i", 0.2257, 0.3588, 0.3353], ["C", "2i", 0.2307, 0.2157, 0.4032], ["C", "2i", 0.2329, 0.9328, 0.5107], ["C", "2i", 0.2605, 0.8426, 0.0956], ["C", "2i", 0.2932, 0.2738, 0.9243], ["C", "2i", 0.2929, 0.1292, 0.9914], ["C", "2i", 0.3304, 0.2545, 0.5116], ["C", "2i", 0.3304, 0.1122, 0.5669], ["C", "2i", 0.3808, 0.0144, 0.1518], ["C", "2i", 0.3973, 0.1598, 0.0987], ["O", "2i", 0.0762, 0.3005, 0.2397], ["O", "2i", 0.2081, 0.1968, 0.816], ["O", "2i", 0.2273, 0.5091, 0.7386], ["Br", "2i", 0.2271, 0.6371, 0.1621], ["Br", "2i", 0.2318, 0.7337, 0.5832]], "relaxed_in": "r²SCAN+rVV10", "starting_structure": "a measured one from the Crystallography Open Database"}, "ground_state": {"method": "r²SCAN+rVV10", "program": "our DFT code", "energy_above_hull_meV_per_atom": 309, "magnetic_order": "antiferromagnetic"}, "run_times": {"this_property": ["Our DFT code, r²SCAN+rVV10 single point with density of states (64 atoms, 48 k-points, 360-point k-mesh for the density of states, spin-polarised): 32 min on 16 vCPUs (Intel Xeon)."]}}